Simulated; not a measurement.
{"formula": "SrCuTeO5", "space_group": "C2/c", "property": "electric field gradients and quadrupole couplings", "method": {"name": "r²SCAN+U (U = 3 eV on Cu)", "program": "dft", "known_error": "In our tests on 74 crystals, none a known magnet or with a U, 83 quadrupole couplings lay typically 10% from the measured ones, but small ones can be far off, and in four salts with nearly degenerate d orbitals Fe's Mössbauer splittings were mostly 1.6 to 3 times too large."}, "notes": ["The gradients are for atoms at rest. Vzz is the tensor's principal value of largest size. A coupling is the size of eQVzz/h, for the isotope's tabulated quadrupole moment Q (Stone, IAEA, INDC(NDS)-0833, 2021). A site's number counts its element's sites in the structure's order.", "Spin–orbit coupling is left out, which can move the gradients at and beside Te. In our tests it moved some heavy elements' by next to nothing, and Bi's in Bi₂Se₃ by over half.", "The gradients are those of the magnetic state, whose order, uneven filling of the orbitals or slight distortion can give a site a gradient or an asymmetry that the structure's symmetry forbids. Where it makes a site's atoms differ, the largest is given. An NQR line leaves out the hyperfine field of that order, which would split it.", "The remaining notes are on the crystal's structure and ground state.", "In our tests on ten oxides and oxychlorides of divalent Cu, the gap in r²SCAN with a U missed measured ones by 0.4 eV on average, and was from 1.0 too narrow to 0.4 too wide.", "r²SCAN+U can choose the wrong magnetic order, or give one to a crystal that really has none."], "caution": "The crystal's structure or ground state is in some doubt; see the notes after the results.", "values": {"sites": {"Sr": {"Vzz_1e21_V_per_m2": 11.7, "asymmetry": 0.06, "isotope": "87Sr", "quadrupole_coupling_size_MHz": 86.0, "highest_NQR_line_MHz": 14.3}, "Cu": {"Vzz_1e21_V_per_m2": -20.5, "asymmetry": 0.09, "Vzz_axis": "at 66° to its shortest bond (to O)", "isotope": "63Cu", "quadrupole_coupling_size_MHz": 109, "highest_NQR_line_MHz": 54.5}, "Te": {"Vzz_1e21_V_per_m2": 16.5, "asymmetry": 0.3}, "O1": {"Vzz_1e21_V_per_m2": 13.3, "asymmetry": 0.5, "isotope": "17O", "quadrupole_coupling_size_MHz": 8.25, "highest_NQR_line_MHz": 2.37}, "O2": {"Vzz_1e21_V_per_m2": 12.1, "asymmetry": 0.32, "isotope": "17O", "quadrupole_coupling_size_MHz": 7.49, "highest_NQR_line_MHz": 2.2}, "O3": {"Vzz_1e21_V_per_m2": 13.4, "asymmetry": 0.27, "isotope": "17O", "quadrupole_coupling_size_MHz": 8.28, "highest_NQR_line_MHz": 2.45}}}, "structure": {"cell": {"a": 6.334, "b": 9.511, "c": 7.351, "beta": 109.06}, "sites": [["Sr", "4e", 0, 0.3338, 0.25], ["Cu", "4e", 0, 0.6806, 0.25], ["Te", "4a", 0, 0, 0], ["O", "4e", 0, 0.069, 0.25], ["O", "8f", 0.0781, 0.1901, 0.5814], ["O", "8f", 0.1891, 0.4557, 0.9382]], "relaxed_in": "r²SCAN+U (U = 3 eV on Cu)", "starting_structure": "a calculated one from the Alexandria database"}, "ground_state": {"method": "r²SCAN+U", "program": "dft", "energy_above_hull_meV_per_atom": 44, "magnetic_order": "antiferromagnetic"}, "notes_on_the_results": {"notes": ["By Löwdin's projections, Cu's d orbitals hold 9.23 electrons, and dxy + dx²−y² − (dxz + dyz)/2 − dz² is −0.69, with z along the axis of Vzz. These counts move charge from anions to cations, so they compare only between sites with like neighbours, and to about 0.03 electron. A positive imbalance makes Vzz more positive, but uneven p orbitals, which aren't counted, often outweigh it.", "The remaining notes are on the crystal's structure and ground state.", "The electrons with a U may settle in several states, and this is the lowest that a search found in this cell."]}, "run_times": {"this_property": ["r²SCAN+U single point with electric field gradients (32 atoms, 96 k-points, spin-polarised): 43 s on 16 vCPUs (AMD EPYC).", "r²SCAN+U single point (32 atoms, 96 k-points, spin-polarised): 63 s on 16 vCPUs (AMD EPYC).", "Together these used 28 vCPU-minutes."]}}